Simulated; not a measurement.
{"formula": "BiSc3Te2", "space_group": "I4/mmm", "property": "phonon-limited electrical resistivity", "method": {"name": "An attempt at harmonic phonons and their coupling to the electrons by linear response in PBEsol, with spin–orbit coupling", "program": "dft", "known_error": "In our tests on 16 heavy metals it gave 0.6 to 1.3 times the measured resistivities, and typically 0.85 times."}, "notes": ["The second relaxation and the linear response have no dispersion forces.", "The second relaxation has no spin–orbit coupling.", "It's in PBEsol since we don't run r²SCAN's linear response with spin–orbit coupling."], "values": {"resistivity_300K_microohm_cm": null}, "structure": {"cell": {"a": 4.175, "c": 17.689}, "sites": [["Bi", "2a", 0, 0, 0], ["Sc", "2b", 0, 0, 0.5], ["Sc", "4e", 0, 0, 0.1669], ["Te", "4e", 0, 0, 0.3329]], "relaxed_in": "r²SCAN+rVV10", "starting_structure": "a calculated one from the Alexandria database"}, "ground_state": {"method": "r²SCAN+rVV10", "program": "dft", "energy_above_hull_meV_per_atom": 52, "magnetic_order": "none"}, "notes_on_the_results": {"notes": ["No value is given. Its phonons are real at the calculated wavevectors but come out imaginary between them, as they do in a crystal that is nearly unstable, or on a mesh that is too coarse. One such is 1.2i meV, which may be a real instability or the interpolation's fault. There were 2 runs, in which the phonons' mesh, the k-points and the Fermi surface's mesh stood for supercells of the following widths. At 12, 37 and 99 Å, some phonons came out imaginary between the calculated wavevectors. At 17, 34 and 102 Å, the same happened. No larger mesh was tried, by our limits on a calculation's memory and time. For the linear response, the crystal was first relaxed again in PBEsol, where its volume is 2.7% smaller."]}, "run_times": {"this_property": ["PBEsol single point, 2 runs (6 atoms): 6 s (64 k-points) and 11 s (576 k-points) on 4 vCPUs (Intel Xeon).", "PBEsol relaxation (6 atoms, 243 k-points, 5 steps): 15 s on 4 vCPUs (Intel Xeon).", "PBEsol+SOC DFPT electron–phonon coupling with its ground state, Boltzmann resistivity and Eliashberg equations, completed despite an imaginary phonon, 2 runs (6 atoms): 42 min (200 k-points, 25-point q-mesh, 5,400-point fine k- and q-mesh) and 67 min (243 k-points, 9-point q-mesh, 4,608-point fine k- and q-mesh) on 60 vCPUs (Intel Xeon).", "Together these used 108 vCPU-hours."]}}